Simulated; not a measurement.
{"formula": "C6H2BrClI2", "space_group": "P2_1", "property": "Bader charges", "method": {"name": "r²SCAN+rVV10, with Bader's analysis of the density", "program": "our DFT code", "known_error": "In our tests on over 100 crystals, our DFT code's and VASP's mean charges of an element differed by 0.01 e in the median, and by about 0.3 e at most, in perchlorates, where our DFT code's match a calculation with all the electrons."}, "notes": ["Sites are numbered by element in the order of the structure's list, and are given only where an element's atoms differ by 0.05 e or more.", "A Bader charge is not an oxidation state: in a salt it's usually smaller, and in an alloy it also counts how the atoms share the space.", "Our own script averages the atoms' charges, and gives any maximum of the density on a bond between two like atoms of a non-metal or metalloid to those atoms.", "The values leave out spin–orbit coupling.", "The remaining notes are on the crystal's structure and ground state.", "In a crystal of molecules, the gap in r²SCAN+rVV10 was typically 35 to 45% narrower than by G₀W₀ in our tests."], "values": {"mean_charges_e": {"C": -0.05, "H": 0.1, "I": 0.17, "Br": -0.03, "Cl": -0.23}, "charges_of_unlike_sites_e": {"C1": 0.06, "C2": 0.06, "C3": 0.06, "C4": -0.21, "C5": 0.06, "C6": 0.06, "C7": -0.21, "C8": -0.04, "C9": -0.21, "C10": 0.06, "C11": -0.03, "C12": -0.21}, "mean_basin_volumes_Å3": {"C": 10.7, "H": 6.5, "I": 42.0, "Br": 33.3, "Cl": 29.7}}, "structure": {"cell": {"a": 4.101, "b": 13.98, "c": 15.677, "beta": 93.97}, "sites": [["C", "2a", 0.1001, 0, 0.3982], ["C", "2a", 0.1038, 0.2044, 0.0317], ["C", "2a", 0.1029, 0.0155, 0.4856], ["C", "2a", 0.1527, 0.1344, 0.9707], ["C", "2a", 0.2197, 0.9164, 0.3645], ["C", "2a", 0.2198, 0.1884, 0.1156], ["C", "2a", 0.2384, 0.946, 0.5408], ["C", "2a", 0.3144, 0.049, 0.9933], ["C", "2a", 0.3517, 0.8472, 0.4203], ["C", "2a", 0.3821, 0.1047, 0.1399], ["C", "2a", 0.3688, 0.8617, 0.5088], ["C", "2a", 0.4281, 0.0351, 0.0787], ["H", "2a", -0.0243, 0.2701, 0.0143], ["H", "2a", 0.0023, 0.0808, 0.51], ["H", "2a", 0.2101, 0.9057, 0.2959], ["H", "2a", 0.4666, 0.0933, 0.2059], ["I", "2a", 0.0362, 0.6639, 0.1544], ["I", "2a", 0.2301, 0.9725, 0.6722], ["I", "2a", 0.3445, 0.4077, 0.8784], ["I", "2a", 0.5132, 0.7197, 0.3666], ["Br", "2a", 0.3752, 0.953, 0.9115], ["Br", "2a", 0.4328, 0.27, 0.4168], ["Cl", "2a", 0.054, 0.588, 0.671], ["Cl", "2a", 0.1555, 0.2737, 0.1928]], "relaxed_in": "r²SCAN+rVV10", "starting_structure": "a measured one from the Crystallography Open Database"}, "ground_state": {"method": "r²SCAN+rVV10", "program": "our DFT code", "energy_above_hull_meV_per_atom": 288, "magnetic_order": "none"}, "run_times": {"this_property": ["Our DFT code, r²SCAN+rVV10 single point with Bader charges (48 atoms, 48 k-points): 80 s on 16 vCPUs (Intel Xeon)."]}}